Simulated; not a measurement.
{"formula": "Ge3SiTe4", "space_group": "Pmn2_1", "property": "band gap", "method": {"name": "HSE06, without phonons or spin–orbit coupling, but for the values that name the coupling", "program": "dft"}, "notes": ["HSE06's band edges were sought on its k-mesh, at points where the ground state's bands lie at or near their edges, and where its own levels pointed to a narrower gap. So a place that symmetry doesn't fix is usually taken from those bands, and is only rough.", "The change that spin–orbit coupling makes to the gap is from HSE06 made self-consistent with it.", "In our tests on 16 gaps under 4 eV, HSE06 with the coupling was 0.2 eV narrower than measured on average, and it can be 1 eV narrower in an ionic crystal.", "Coordinates of k are in the reciprocal axes of the conventional cell.", "The remaining notes are on the crystal's structure and ground state.", "The ground state's two gaps alone don't show whether spin–orbit coupling has inverted the bands."], "values": {"band_gap_eV": 0.48, "gap_type": "direct", "valence_top_at": "near k = (0, 0.5, 0.46)", "conduction_bottom_at": "near k = (0, 0.5, 0.46)", "least_direct_gap_eV": 0.48, "band_gap_with_spin_orbit_eV": 0.36, "gap_type_with_spin_orbit": "indirect", "least_direct_gap_with_spin_orbit_eV": 0.44}, "structure": {"cell": {"a": 11.828, "b": 5.929, "c": 5.978}, "sites": [["Ge", "2a", 0, 0.233, 0], ["Ge", "4b", 0.25, 0.2628, 0.4998], ["Si", "2a", 0, 0.7764, 0.4968], ["Te", "2a", 0, 0.244, 0.5379], ["Te", "2a", 0, 0.7507, 0.0476], ["Te", "4b", 0.2465, 0.7504, 0.5385]], "relaxed_in": "r²SCAN+rVV10", "starting_structure": "a calculated one from the Alexandria database"}, "ground_state": {"method": "r²SCAN+rVV10", "program": "dft", "energy_above_hull_meV_per_atom": 110, "band_gap_eV": 0.22, "band_gap_with_spin_orbit_eV": 0.13, "magnetic_order": "none"}, "notes_on_the_results": {"notes": ["The valence bands are as high at a point near k = (0.27, 0.37, 0.01), to within 0.01 eV."], "on_the_method": {"known_error": "In our tests on 27 semiconductors to which it gave under 1 eV, HSE06 missed the measured gap by 0.2 eV on average."}}, "run_times": {"this_property": ["HSE06 single point with band energies, 4 runs (16 atoms, 75 k-points): from 61 s to 3.0 min (both of those: bands at 11 k-points) on 32 vCPUs, summing to 6.8 min.", "HSE06 single point with band energies, 8 runs (16 atoms): from 40 s (8 k-points, bands at 6 k-points) to 2.5 min (24 k-points, bands at 7 k-points) on 16 vCPUs (AMD EPYC), summing to 9.6 min.", "HSE06+SOC single point with band energies, 5 runs (16 atoms, 24 k-points): from 9.3 min (bands at 2 k-points) to 24 min (bands at 8 k-points) on 16 vCPUs, summing to 73 min.", "Together these used 26 vCPU-hours."]}}